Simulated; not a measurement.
{"formula": "Cu2NiSn3S8", "space_group": "R-3m", "property": "effective masses", "method": {"name": "r²SCAN without spin–orbit coupling or phonons, as the bare bands' conductivity masses, averaged over each edge's carriers at 300 K", "program": "The DFT code and BoltzTraP2 26.3.1", "known_error": "We have no test on magnets, whose masses depend strongly on the functional."}, "notes": ["A carrier's mass is the harmonic mean over directions.", "The distance to the next band is the least at one k-point, among the states within 0.1 eV of the edge.", "The masses are averaged over magnetic domains.", "The moments are held in their order, which a real crystal may have lost at 300 K. Another order, even of nearly the same energy, can halve or double a heavy mass.", "The remaining notes are on the crystal's structure and ground state.", "r²SCAN can choose the wrong magnetic order, or give one to a crystal that really has none."], "caution": "Some of these results are doubtful; see the notes after them.", "structure": {"cell": {"a": 7.336, "c": 17.683}, "sites": [["Cu", "6c", 0, 0, 0.3849], ["Ni", "3a", 0, 0, 0], ["Sn", "9d", 0.5, 0, 0.5], ["S", "6c", 0, 0, 0.2516], ["S", "18h", 0.1569, 0.8431, 0.0811]], "relaxed_in": "r²SCAN", "starting_structure": "a calculated one from the Materials Project"}, "values": {"electron_mass_mₑ": 0.74, "electron_masses_by_direction_mₑ": {"in the ab plane": 0.72, "along c": 0.79}, "electron_density_of_states_mass_mₑ": 0.81, "effective_density_of_conduction_states_at_300_K_per_cm3": 1.8e+19, "distance_to_the_next_conduction_band_of_its_spin_eV": 0.01, "hole_mass_mₑ": 1.8, "hole_masses_by_direction_mₑ": {"in the ab plane": 1.4, "along c": 3.2}, "hole_density_of_states_mass_mₑ": 2.8, "effective_density_of_valence_states_at_300_K_per_cm3": 1.2e+20, "distance_to_the_next_valence_band_of_its_spin_eV": 0.01}, "ground_state": {"method": "r²SCAN", "program": "dft", "energy_above_hull_meV_per_atom": 0, "magnetic_order": "antiferromagnetic"}, "notes_on_the_results": {"notes": ["The gap of these bands, 0.64 eV, is well under HSE06's, 1.34, but HSE06 can overstate the gaps of such compounds, so either may be the nearer.", "The magnetic cell is twice as large as the crystal's primitive cell. That folds the bands, so the next band can be the same one, brought from another wavevector.", "The remaining notes are on the crystal's structure and ground state.", "Without a U, the gap in r²SCAN of a compound with moments on an open d shell can be several times too narrow."]}, "run_times": {"this_property": ["r²SCAN single point with band energies, 6 runs (28 atoms, 72 k-points, spin-polarised): from 29 s (bands at 33 k-points) to 2.1 min (bands at 255 k-points) on 16 vCPUs, summing to 9.2 min.", "BoltzTraP2, band interpolation and Boltzmann transport (28 atoms, 18 bands, 734 irreducible k-points): 28 s on 4 vCPUs (AMD EPYC).", "Together these used 2.5 vCPU-hours."]}}